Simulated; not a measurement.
{"formula": "C16H14", "space_group": "C2/c", "property": "effective masses", "method": {"name": "r²SCAN+rVV10 without spin–orbit coupling or phonons, as the bare bands' conductivity masses, averaged over each edge's carriers at 300 K", "program": "The DFT code and BoltzTraP2 26.3.1"}, "notes": ["A carrier's mass is the harmonic mean over directions.", "The distance to the next band is the least at one k-point, among the states within 0.1 eV of the edge.", "Values are capped at 50 mₑ. A heavier mass is only rough, and the interpolation's noise can make it far too light.", "Coordinates of k are in the reciprocal axes of the conventional cell.", "The remaining notes are on the crystal's structure and ground state.", "In a crystal of molecules, the gap in r²SCAN+rVV10 was typically 35 to 45% narrower than by G₀W₀ in our tests."], "caution": "Some of these results are doubtful; see the notes after them.", "values": {"electron_mass_mₑ": 1.1, "electron_masses_by_direction_mₑ": {"at 3° from the normal to the ab plane": 0.79, "along b": 1.3, "at 3° from a": 1.4}, "electron_density_of_states_mass_mₑ": 1.7, "effective_density_of_conduction_states_at_300_K_per_cm3": 5.7e+19, "conduction_bottom_at": "near k = (0.47, 0, −0.49)", "distance_to_the_next_conduction_band_eV": 0.0, "hole_mass_mₑ": 4.6, "hole_masses_by_direction_mₑ": {"along a": 1.8, "along b": 13, "normal to the ab plane": "over 50"}, "hole_density_of_states_mass_mₑ": 11, "effective_density_of_valence_states_at_300_K_per_cm3": 9.4e+20, "valence_top_at": "zone-boundary point k = (0.5, 0.5, −0.5)", "distance_to_the_next_valence_band_eV": 0.0}, "structure": {"cell": {"a": 15.973, "b": 6.044, "c": 10.013, "beta": 100.13}, "sites": [["C", "8f", 0.0528, 0.2342, 0.0961], ["C", "8f", 0.0697, 0.2949, 0.9511], ["C", "8f", 0.1159, 0.0343, 0.1021], ["C", "8f", 0.1282, 0.3876, 0.1606], ["C", "8f", 0.1322, 0.0943, 0.9569], ["C", "8f", 0.145, 0.4487, 0.0156], ["C", "8f", 0.1912, 0.1879, 0.1669], ["C", "8f", 0.2084, 0.2475, 0.0208], ["H", "8f", 0.0095, 0.2294, 0.3741], ["H", "8f", 0.0208, 0.3383, 0.865], ["H", "8f", 0.1043, 0.1318, 0.6368], ["H", "8f", 0.1261, 0.5046, 0.2426], ["H", "8f", 0.1345, 0.0228, 0.3749], ["H", "8f", 0.1575, 0.3853, 0.4812], ["H", "8f", 0.2403, 0.1467, 0.2532]], "relaxed_in": "r²SCAN+rVV10", "starting_structure": "a measured one from the Crystallography Open Database"}, "ground_state": {"method": "r²SCAN+rVV10", "program": "dft", "energy_above_hull_meV_per_atom": 510, "magnetic_order": "none"}, "notes_on_the_results": {"notes": ["Holes, whose edge lies at the zone-boundary point k = (0.5, 0.5, −0.5): 1.80 mₑ along a, 12.6 along b and 53 normal to the ab plane, with a harmonic mean of 4.58. Their density-of-states mass, with all bands and valleys, is 11.2 mₑ. At the edge's own wavevector, the next band lies 0.11 eV lower. Among the states within 0.1 eV of the edge, that vertical distance falls to zero.", "The remaining notes are on the crystal's structure and ground state.", "Its volume ends 7% smaller than in the measured structure from which it began. The calculation leaves out thermal and zero-point expansion."], "on_the_method": {"known_error": "We have no test on crystals of molecules or on bands as narrow as its holes', whose masses depend strongly on the functional, and whose real carriers often hop as small polarons."}}, "run_times": {"this_property": ["r²SCAN+rVV10 single point with band energies, 7 runs (60 atoms, 24 k-points): from 12 s (bands at 1 k-point) to 67 s (bands at 265 k-points) on 16 vCPUs (Intel Xeon), summing to 4.1 min.", "BoltzTraP2, band interpolation and Boltzmann transport (60 atoms, 10 bands, 636 irreducible k-points): 21 s on 4 vCPUs (AMD EPYC).", "Together these used 67 vCPU-minutes."]}}